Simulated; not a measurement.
{"formula": "Fr4BeBi2", "space_group": "R-3m", "property": "effective masses", "method": {"name": "r²SCAN+rVV10 without spin–orbit coupling or phonons, as the bare bands' conductivity masses, averaged over each edge's carriers at 300 K", "program": "The DFT code and BoltzTraP2 26.3.1"}, "notes": ["A carrier's mass is the harmonic mean over directions.", "The distance to the next band is the least at one k-point, among the states within 0.1 eV of the edge.", "Spin–orbit coupling on its heavy atoms can change the masses markedly.", "Coordinates of k are in the reciprocal axes of the conventional cell.", "The remaining notes are on the crystal's structure and ground state.", "Nearly all the compounds of Fr from which the hull is built are copies of like elements' compounds, so a missing competing phase is likelier than usual.", "The ground state's two gaps alone don't show whether spin–orbit coupling has inverted the bands.", "Without spin–orbit coupling, the gap in r²SCAN+rVV10 of a compound of Pb, Bi or Po can be far wider than the real one, as it is in PbTe and Bi₂Te₃.", "With spin–orbit coupling a gap in r²SCAN+rVV10 is usually too narrow, unless the bands are inverted, so it needn't be nearer the real one than the gap without."], "caution": "Some of these results are doubtful; see the notes after them.", "values": {"electron_mass_mₑ": 0.21, "electron_masses_by_direction_mₑ": {"in the ab plane": 0.21, "along c": 0.22}, "electron_density_of_states_mass_mₑ": 0.21, "effective_density_of_conduction_states_at_300_K_per_cm3": 2.3e+18, "conduction_bottom_at": "Γ", "distance_to_the_next_conduction_band_eV": 1.42, "hole_mass_mₑ": 1.2, "hole_masses_by_direction_mₑ": {"in the ab plane": 1.2, "along c": 1.3}, "hole_density_of_states_mass_mₑ": 2.6, "effective_density_of_valence_states_at_300_K_per_cm3": 1e+20, "valence_top_at": "zone-boundary point k = (0.5, 0, 0.5)", "distance_to_the_next_valence_band_eV": 0.21}, "structure": {"cell": {"a": 6.574, "c": 29.988}, "sites": [["Fr", "6c", 0, 0, 0.2085], ["Fr", "6c", 0, 0, 0.3641], ["Be", "3a", 0, 0, 0], ["Bi", "6c", 0, 0, 0.0782]], "relaxed_in": "r²SCAN+rVV10", "starting_structure": "a guess, made by putting other elements into a structure that a learned potential had relaxed, and scaling its cell"}, "ground_state": {"method": "r²SCAN+rVV10", "program": "dft", "energy_above_hull_meV_per_atom": 37, "magnetic_order": "none"}, "notes_on_the_results": {"notes": ["Spin–orbit coupling may invert these bands, which would make these masses false."], "on_the_method": {"known_error": "Spin–orbit coupling takes much of this crystal's gap, so these masses can be far off, which our tests don't cover."}}, "run_times": {"this_property": ["r²SCAN+rVV10 single point with band energies (7 atoms, 108 k-points, bands at 28 k-points): 56 s on 4 vCPUs (Intel Xeon).", "r²SCAN+rVV10 single point with band energies, 5 runs (7 atoms, 108 k-points): from 12 s (bands at 44 k-points) to 45 s (bands at 320 k-points) on 16 vCPUs (Intel Xeon), summing to 2.3 min.", "BoltzTraP2, band interpolation and Boltzmann transport (7 atoms, 4 bands, 357 irreducible k-points): 12 s on 4 vCPUs (AMD EPYC).", "Together these used 42 vCPU-minutes."]}}